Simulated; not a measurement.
{"subject": "Segregation of Cu in place of Ni to the coincidence interface of Si-terminated NiSi2(111) with Ti-terminated TiN(111)", "series": ["Guests in place of Ni at the coincidence interface of Si-terminated NiSi2(111) with Ti-terminated TiN(111), in which the guest changes", "Cu in place of Ni at the interfaces of NiSi2 (fluorite), in which the other material or the faces that meet changes"], "method": "Plane-wave PAW r²SCAN, at a cutoff of 510 eV, with no spin–orbit coupling, zero-point energy or entropy. The periodic cell has 189 sites and one guest for every 0.88 nm² of the interface, 10.1 Å from its images. Its size is fixed, and its second interface, whose atoms are held, is 16.0 Å away across the NiSi2. The learned potential PET-MAD proposed forms at the interface from 30 starts. r²SCAN relaxed 4 of those forms, mostly the likeliest to be lowest. The perfect crystal, in a cell of 96 sites, was searched likewise. Throughout, the perfect crystal included, the guest replaces one Ni atom. It may prefer another sort of site, which isn't compared here. A guest beside a vacancy wasn't tried, and a large one may lie lower there. Nor was it tried on the sites of the TiN or inside that, where it may lie lower. Relaxations ran to 0.015 eV/Å, looser than the program's default, on 4 k-points with a Gaussian smearing of 0.25 eV. Each energy is a single point on 27 k-points, at a smearing of 0.15 eV, with a search for lower electronic states, extrapolated to no smearing. In those the program solves a few k-points and interpolates to the rest, which isn't its default, and the search's trials take a coarser mesh. The other cells' meshes are about as dense. The other methods are such single points on r²SCAN's lowest structures, scaled to their own volume of NiSi2: PBEsol (480 eV, lengths × 1.0007) and RPBE (480 eV, lengths × 1.0174). Neighbours are an element's atoms up to 1.25 times as far as its nearest. A segregation energy is a form's energy less that of the guest's lowest form in the perfect crystal, so a negative one means that the interface binds it. Whether the guest would dissolve or precipitate isn't tested.", "known_errors": "In our tests on 6 cases at interfaces, twice the area moved the lowest segregation energy by 0.04 eV on average (8% of the mean size, and at most 0.11 eV), and the change in the work of separation by 0.07 eV on average (8% of the mean size, and at most 0.18 eV). Harder searches on other potentials found a form over 0.05 eV lower, in the bulk or at the interface, in none of 20 random cases, and on the faces in 4 of 20. None of those tests had a compound wire or SiO2. ", "lab_check": "Too few measurements could be compared to pass or fail our segregation energies at interfaces. Against the only one, a loosely measured enthalpy at Al's interface with Al₂O₃, r²SCAN bound the guest too weakly, by 57% of the measured size.", "clean_interface": {"method": "r²SCAN", "surface_cells_of_wire_and_partner": [7, 12], "angle_between_their_shortest_lattice_vectors_deg": 10.9, "wire_strain_percent": 0, "partner_principal_strains_percent": [-2.8, -2.8], "wire_thickness_A": 16.0, "partner_thickness_A": 9.5, "wire_atoms_in_a_full_layer": 21, "wire_atoms_added_at_the_interface": 0, "wires_outer_layers": [{"atoms": 21, "spacing_from_the_partners_first_layer_A": 2.79}], "pairs_across_the_interface": {"Ni-N": {"shortest_A": 3.99}, "Ni-Ti": {"shortest_A": 2.99, "within_3.41_A": {"pairs_per_nm2": 13.7, "mean_A": 3.09}}, "Si-N": {"shortest_A": 3.36}, "Si-Ti": {"shortest_A": 2.43, "within_3.25_A": {"pairs_per_nm2": 27.3, "mean_A": 2.75}}}, "a_layer_of_the_wire": "It has 3 planes, over which its values are means. The outermost plane is 2.09 Å from the partner's first layer.", "work_of_separation_J_m2": 3.46, "work_of_adhesion_against_a_perfect_face_J_m2": 3.46, "work_of_parting_one_layer_within_the_wire_J_m2": 2.17, "found_by": "learned potentials' searches over translations and the number of the wire's formula units, with the lowest forms relaxed in r²SCAN. The orientation and termination were chosen, and the interface was kept sharp."}, "in_the_perfect_crystal": [{"form": "in place of Ni", "r²SCAN": {"site_without_the_guest": {"neighbours": "8 Si at a mean 2.33 Å", "Voronoi_volume_A3": 11.0}, "guest_to_neighbours_A": {"Si": [2.38, 2.38, 2.38, 2.38, 2.38, 2.38, 2.38, 2.38]}, "guest_Voronoi_volume_A3": 11.7, "largest_move_of_the_host_A": 0.05, "guest_Bader_charge_e": -0.67, "guest_Hirshfeld_moment_muB": 0.0}, "PBEsol": {"guest_Hirshfeld_moment_muB": 0.0}, "RPBE": {"guest_Hirshfeld_moment_muB": 0.0}}], "at_the_interface": [{"form": "in place of Ni, 1.6 Å from the plane (the roomiest site)", "such_places_per_nm2": 3.41, "r²SCAN": {"site_without_the_guest": {"neighbours": "7 Si at a mean 2.37 Å and 4 Ti at a mean 3.41 Å", "Voronoi_volume_A3": 12.9}, "guest_to_neighbours_A": {"Si": [2.34, 2.36, 2.37, 2.43, 2.53, 2.54, 2.62], "Ti": [2.92, 3.13, 3.59]}, "guest_Voronoi_volume_A3": 13.9, "largest_move_of_the_host_A": 0.16, "guest_Bader_charge_e": -0.42, "guest_Hirshfeld_moment_muB": 0.0, "segregation_energy_eV": -0.69}, "PBEsol": {"guest_Hirshfeld_moment_muB": 0.0}, "RPBE": {"guest_Hirshfeld_moment_muB": 0.0}}, {"form": "in place of Ni, 1.7 Å from the plane", "such_places_per_nm2": 1.14, "r²SCAN": {"site_without_the_guest": {"neighbours": "7 Si at a mean 2.35 Å and 3 Ti at a mean 3.11 Å", "Voronoi_volume_A3": 12.0}, "guest_to_neighbours_A": {"Si": [2.37, 2.37, 2.37, 2.44, 2.45, 2.45, 2.52], "Ti": [3.02, 3.02, 3.02]}, "guest_Voronoi_volume_A3": 12.8, "largest_move_of_the_host_A": 0.11, "guest_Bader_charge_e": -0.62, "guest_Hirshfeld_moment_muB": 0.0, "segregation_energy_eV": -0.42}}, {"form": "in place of Ni, 2.0 Å from the plane (the tightest site)", "such_places_per_nm2": 3.41, "r²SCAN": {"site_without_the_guest": {"neighbours": "7 Si at a mean 2.28 Å and 1 Ti at a mean 3.03 Å", "Voronoi_volume_A3": 11.2}, "guest_to_neighbours_A": {"Si": [2.25, 2.3, 2.31, 2.36, 2.37, 2.39, 2.39], "Ti": [2.99]}, "guest_Voronoi_volume_A3": 12.0, "largest_move_of_the_host_A": 0.09, "guest_Bader_charge_e": -0.77, "guest_Hirshfeld_moment_muB": 0.0, "segregation_energy_eV": -0.34}}], "lowest_form": {"segregation_energy_eV": {"r²SCAN": -0.69, "PBEsol": -0.65, "RPBE": -0.6}, "agreement": "The methods agree on the sign. In r²SCAN, PBEsol and RPBE the interface binds the guest. They span 0.09 eV, or 13% of the largest."}, "cohesion": {"method": "The cell is parted between its two materials by 13 Å of vacuum, with a dipole correction, and relaxed. The change in the work of separation is the guest's energy on the faces less that in its lowest form at the interface (Rice and Wang's measure), so a positive one strengthens it and a negative one embrittles it. This is ideal brittle parting, with no plasticity, and it matters only as far as the guest gathers there. r²SCAN relaxed 3 of the potential's forms on the faces. The two materials stay joined at the cell's second interface.", "lab_check": "This sort missed its lab check, of the sign of a guest's effect on adhesion. With the guest in the lowest form that counted on either face, r²SCAN (in some cases r²SCAN+rVV10) had the right sign in 12 of 13 cases where it lowers a measured adhesion, and in 6 of 11 where it raises one (3 of 11 before we found values on oxides' faces unsound, and stopped counting them). With the guest kept on the wire's face those were 9 of 13 and 9 of 11. Most of the measurements are loose, and a bare face can be far more reactive than a real one.", "doubts": ["Some of these results are doubtful; see the notes after them."], "with_the_guest_on_the_face_of_the_wire": {"form": "in place of Ni, 0.6 Å beneath the outermost plane of the face of NiSi2, though open to the vacuum", "r²SCAN": {"site_without_the_guest": {"neighbours": "7 Si at a mean 2.31 Å"}, "guest_to_neighbours_A": {"Si": [2.36, 2.36, 2.36, 2.36, 2.36, 2.36, 2.44]}, "largest_move_of_the_host_A": 0.11, "guest_Bader_charge_e": -0.56, "guest_Hirshfeld_moment_muB": 0.0, "change_in_work_function_eV": 0.01, "segregation_energy_eV": -0.45}, "PBEsol": {"guest_Hirshfeld_moment_muB": 0.0}, "RPBE": {"guest_Hirshfeld_moment_muB": 0.0}, "change_in_work_of_separation_eV_per_guest": {"r²SCAN": 0.24, "PBEsol": 0.26, "RPBE": 0.26}, "at_this_coverage": {"r²SCAN": {"J_m2": 0.04, "percent_of_the_clean_work": 1.3}}, "agreement": "The methods agree on the sign. In r²SCAN, PBEsol and RPBE it raises the work of separation of the interface. They span 0.02 eV, or 8% of the largest."}, "with_the_guest_on_the_face_of_the_other_material": {"form": "1.9 Å beyond the outermost plane of the face of TiN, with one Ni site left empty on the other face", "r²SCAN": {"site_without_the_guest": {"neighbours": "7 Si at a mean 2.31 Å"}, "guest_to_neighbours_A": {"Ti": [2.55, 2.55, 2.55], "N": [3.49, 3.49, 3.49]}, "largest_move_of_the_host_A": 0.14, "guest_Bader_charge_e": -0.73, "guest_Hirshfeld_moment_muB": 0.08, "change_in_work_function_eV": -0.27, "segregation_energy_eV": 0.71}, "PBEsol": {"guest_Hirshfeld_moment_muB": 0.11}, "RPBE": {"guest_Hirshfeld_moment_muB": 0.11}, "change_in_work_of_separation_eV_per_guest": {"r²SCAN": 1.4, "PBEsol": 1.37, "RPBE": 0.94}, "at_this_coverage": {"r²SCAN": {"J_m2": 0.26, "percent_of_the_clean_work": 7.4}}, "agreement": "The methods agree on the sign. In r²SCAN, PBEsol and RPBE it raises the work of this parting, which isn't the easiest. They span 0.46 eV, or 33% of the largest."}, "notes_on_the_results": {"doubts": ["In r²SCAN, PBEsol and RPBE, on the faces, the cell without the guest is magnetic, and the guest can change its moments.", "The clean NiSi2 parts more easily within itself, so this isn't where the joint would break, and its own atoms may also gain by staying on the other face."]}}, "structure": {"about": "The lowest form at the interface, relaxed in r²SCAN, in Å, from the guest outwards. The interface is normal to z.", "cell": [[9.52, 3.298, 0.0], [-7.616, 6.596, 0.0], [0.0, 0.0, 25.485]], "atoms": "Cu 0.00 0.00 0.00; Si -2.10 -0.92 0.50; Si -0.03 -2.11 -1.06; Si 1.95 1.23 0.59; Si -0.33 2.37 0.46; Si 0.03 0.12 -2.52; Si -1.89 1.23 -1.16; Si 2.21 -1.28 0.55; Ti -1.26 0.11 2.63; Ti 1.53 -0.41 2.69; Ti 0.67 2.31 2.68; Ti -0.38 -2.64 2.52; Ni -1.92 -3.15 -0.14; Ni 1.91 -3.21 -0.51; Ni -3.80 0.20 -0.54; N 0.28 0.68 3.82; Ni 3.90 0.17 -0.14; Ni 1.80 3.46 -0.13; Ni -1.99 3.43 -0.52; Ni -0.07 -2.10 -3.42; Ni 1.86 1.21 -3.45; Ni -1.89 1.20 -3.48; Si 0.06 -4.21 0.46; N -1.62 -1.55 3.75; Ti -2.20 2.90 2.47; Si 3.80 -2.02 -1.17; Si -3.81 -2.06 -1.05; N 1.23 -2.11 3.74; Si 3.72 0.19 -2.50; Si -1.94 -3.17 -2.53; Si -3.83 2.34 0.42; Si 1.84 3.33 -2.50; Si 1.88 -3.18 -2.74; Ti -3.18 -2.16 2.53; N -2.55 1.22 3.68; Si -0.02 4.55 -1.04; Si 1.85 -0.97 -4.19; Ti 3.47 1.70 2.68; Si -1.92 -0.98 -4.20; Si -3.85 0.13 -2.76; Ti 2.47 -3.19 2.49; Si -1.94 3.41 -2.76; Si 0.00 2.34 -4.19; Ti -4.11 0.60 2.47; N 3.14 0.07 3.81; Ti -0.03 -1.01 4.99; N -0.65 3.43 3.74; Ti 4.39 -0.98 2.61; N 2.24 2.85 3.81; Ti -0.99 1.76 4.97; Ti 1.89 1.20 5.01; Ni 3.77 -2.03 -3.47; Ni -3.81 -2.10 -3.41; Si -5.57 -0.66 0.48; Ni -0.02 4.55 -3.40; N -0.64 -4.28 3.74; Ti -2.88 -0.45 4.95; Si 5.72 -1.08 0.46; N -4.43 -1.01 3.74; Ti 2.84 -1.58 4.97; Si -0.04 -4.30 -4.20; Si -5.79 1.21 -1.15; Si 3.76 2.28 -4.18; Si -0.05 -2.10 -5.74; N 4.09 -2.66 3.69; Si -3.85 2.32 -4.17; Si 1.87 1.21 -5.74; Si -1.90 1.22 -5.77; Ti -1.92 -3.20 4.98; Ti 0.94 -3.74 4.95; N -1.31 0.10 6.24; Ti 0.94 3.96 4.98; N 1.56 -0.47 6.24; Ti -3.82 2.30 4.91; N 0.60 2.32 6.23; N -5.39 1.73 3.68; N -0.34 -2.65 6.25; Ni -5.79 1.19 -3.46; Ni 1.83 -0.99 -6.54; Ni -1.93 -0.97 -6.54; Ti 4.76 0.64 4.98; Ni -0.01 2.35 -6.54; N 6.03 -0.48 3.75; Si 5.67 -0.97 -4.20; Si 3.76 -2.06 -5.76; Si -3.82 -2.10 -5.73; N -2.25 2.85 6.24; Si -0.03 4.53 -5.73; N -3.18 -2.11 6.25; Si -0.03 0.14 -7.33; N 3.50 1.75 6.23; N 2.53 -3.21 6.24; Ti 0.28 0.65 7.47; N -4.13 0.66 6.24; Ti -6.99 1.16 2.60; Ti -5.70 0.11 4.97; N 4.44 -1.02 6.24; Ni -0.02 -4.30 -6.55; Ti 5.70 -2.11 4.95; Ni -3.84 2.31 -6.47; Ti -1.61 -1.56 7.55; Ti 7.32 -1.52 2.52; Ni 3.80 2.28 -6.53; Ti 1.24 -2.13 7.52; Ti -2.56 1.20 7.52; Ti 3.17 0.09 7.47; Si -1.93 -3.19 -7.25; Si 1.89 -3.19 -7.30; Si -5.75 1.18 -5.76; Si 3.75 0.09 -7.33; Si -3.84 0.12 -7.29; Si -1.94 3.40 -7.30; Ti -0.67 3.42 7.52; Si 1.91 3.39 -7.33; Ti 2.21 2.87 7.47; Ti -0.65 -4.29 7.55; Ni 5.67 -0.99 -6.54; Ti -4.43 -1.00 7.52; N -0.04 -0.98 8.74; N 1.89 1.20 8.61; N -0.97 1.77 8.71; Ti 4.11 -2.65 7.52; Si 1.86 -0.99 -8.87; Si -1.92 -0.97 -8.86; Si -0.01 2.32 -8.87; N -2.88 -0.45 8.78; N 2.82 -1.57 8.71; Ti -5.41 1.75 7.52; N -6.99 1.22 6.24; N -1.92 -3.20 8.82; N 0.94 -3.74 8.78; N 0.96 3.96 8.74; Ti 6.02 -0.45 7.55; Ni -0.02 0.15 -9.67; N 7.29 -1.54 6.25; N -3.82 2.30 8.75; Si 0.00 -4.31 -8.86; Ti 1.57 -0.41 9.75; Si -3.83 2.31 -8.81; Si 3.79 2.29 -8.87; N 4.74 0.62 8.74; Ti -1.33 0.15 9.89; Ti 0.66 2.28 9.75; Ni -1.93 -3.19 -9.52; Ni 1.92 -3.20 -9.63; Ti -0.33 -2.60 9.99; Ni -3.84 0.14 -9.62; Ni 3.75 0.09 -9.67; Ni -1.95 3.38 -9.62; N -5.70 0.09 8.71; Ni 1.92 3.38 -9.67; Ti 3.44 1.72 9.75; Si -0.03 -2.09 -10.32; Si 5.67 -1.00 -8.86; Ti -2.24 2.81 10.00; N 5.70 -2.11 8.78; Si -1.93 1.20 -10.47; Ti -3.24 -2.12 9.99; Ti 2.55 -3.18 10.00; Si 1.88 1.20 -10.58; Ti -4.17 0.67 10.00; Ti 4.41 -1.06 9.89; Si -3.83 -2.10 -10.32; Si -0.02 4.51 -10.32; Si 3.80 -2.09 -10.47; Si -5.74 1.21 -10.47; Si -0.01 0.12 -12.05; Ti -6.93 1.22 9.89; Si -1.88 -1.16 12.01; Si 1.88 -1.15 12.02; Si -0.15 2.38 12.02; Si -1.92 -3.20 -11.83; Ti 7.33 -1.58 9.99; Si 1.91 -3.20 -11.96; Si -3.84 0.12 -11.96; Si -1.93 3.38 -11.96; Si 3.78 0.10 -12.05; Si 1.90 3.39 -12.05; Ni 1.89 1.20 12.48; Ni -0.01 -2.14 -12.55; Si -0.18 -4.24 12.01; Si -3.82 2.30 12.05; Ni -1.96 1.15 12.68; Ni -3.79 -2.08 -12.55; Si -5.59 -0.92 12.02; Ni -0.05 4.51 -12.55; Si 5.82 -0.89 12.01; Ni 3.85 -2.11 12.68; Ni -5.75 1.26 12.68"}, "run_times": ["relaxations with the learned potential PET-MAD, which propose the guest's sites, 3 runs (96 to 189 atoms): 64 to 181 s each on 16 vCPUs (AMD EPYC, Intel Xeon).", "r²SCAN relaxation, 9 runs (96 to 189 atoms): 94 to 1,299 s each on 8 vCPUs (AMD EPYC, Intel Xeon).", "r²SCAN single point, with a search for lower electronic states, in the DFT code, 2 runs (96 atoms): 442 to 609 s each on 8 vCPUs (AMD EPYC, Intel Xeon).", "PBEsol stresses of the perfect crystal, for its lattice, in the DFT code (3 atoms): 6 s on 16 vCPUs (AMD EPYC).", "PBEsol single point, with a search for lower electronic states, in the DFT code, 2 runs (96 atoms): 193 to 231 s each on 8 vCPUs (AMD EPYC).", "RPBE stresses of the perfect crystal, for its lattice, in the DFT code (3 atoms): 6 s on 16 vCPUs (AMD EPYC).", "RPBE single point, with a search for lower electronic states, in the DFT code, 2 runs (96 atoms): 277 to 563 s each on 8 vCPUs (AMD EPYC, Intel Xeon).", "r²SCAN single point, with a search for lower electronic states, in the DFT code, 4 runs (189 atoms): 1,089 to 3,163 s each on 16 vCPUs (AMD EPYC, Intel Xeon).", "PBEsol single point, with a search for lower electronic states, in the DFT code, 3 runs (189 atoms): 38 to 92 s each on one H100.", "PBEsol single point, with a search for lower electronic states, in the DFT code, 2 runs (189 atoms): 32 to 86 s each on one H200.", "RPBE single point, with a search for lower electronic states, in the DFT code, 3 runs (189 atoms): 34 to 97 s each on one H100.", "RPBE single point, with a search for lower electronic states, in the DFT code, 2 runs (189 atoms): 36 to 84 s each on one H200.", "r²SCAN relaxation (189 atoms): 30 s on one H200.", "r²SCAN relaxation, 3 runs (189 atoms): 570 to 817 s each on 16 vCPUs (AMD EPYC).", "r²SCAN relaxation (189 atoms): 36 s on one H100.", "r²SCAN single point, with a search for lower electronic states, in the DFT code (189 atoms): 219 s on one H200.", "r²SCAN single point, with a search for lower electronic states, in the DFT code, 2 runs (189 atoms): 155 to 172 s each on one H100."]}